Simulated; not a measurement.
{"formula": "La6FeTe2", "space_group": "P-62m", "property": "Bader charges", "method": {"name": "r²SCAN+rVV10, with Bader's analysis of the density", "program": "our DFT code", "known_error": "In our tests on over 100 crystals, our DFT code's and VASP's mean charges of an element differed by 0.01 e in the median, and by about 0.3 e at most, in perchlorates, where our DFT code's match a calculation with all the electrons."}, "notes": ["Sites are numbered by element in the order of the structure's list, and are given only where an element's atoms differ by 0.05 e or more.", "A Bader charge is not an oxidation state: in a salt it's usually smaller, and in an alloy it also counts how the atoms share the space.", "Our own script averages the atoms' charges, and gives any maximum of the density on a bond between two like atoms of a non-metal or metalloid to those atoms.", "Electrons between the atoms, as in an electride, count as an atom's unless the density has a maximum there.", "The values leave out spin–orbit coupling.", "The remaining notes are on the crystal's structure and ground state.", "r²SCAN+rVV10 can give a metal moments that are too large, or that the real one lacks, and can choose the wrong order.", "r²SCAN puts the magnetic metals Cr, Fe and Co too low in energy beside many of their compounds, so this crystal's energy above the hull may be too high."], "caution": "The crystal's structure or ground state is in some doubt; see the notes after the results.", "structure": {"cell": {"a": 8.794, "c": 4.137}, "sites": [["La", "3f", 0.417, 0, 0], ["La", "3g", 0.7613, 0, 0.5], ["Fe", "1a", 0, 0, 0], ["Te", "2d", "1/3", "2/3", 0.5]], "relaxed_in": "r²SCAN+rVV10", "starting_structure": "a calculated one from the Alexandria database"}, "values": {"mean_charges_e": {"La": 0.77, "Fe": -1.55, "Te": -1.53}, "charges_of_unlike_sites_e": {"La1": 0.86, "La2": 0.68}, "mean_basin_volumes_Å3": {"La": 29.0, "Fe": 27.4, "Te": 37.8}}, "ground_state": {"method": "r²SCAN+rVV10", "program": "our DFT code", "energy_above_hull_meV_per_atom": 75, "magnetic_order": "antiferromagnetic"}, "notes_on_the_results": {"notes": ["The remaining notes are on the crystal's structure and ground state.", "A non-collinear magnetic order, of which none was calculated, is likely to be lower.", "In its magnetic order, a distortion strains the crystal by up to 0.4%, which is averaged out in the structure that is given."]}, "run_times": {"this_property": ["Our DFT code, r²SCAN+rVV10 single point with Bader charges (18 atoms, 180 k-points, spin-polarised): 7.3 min on 16 vCPUs (AMD EPYC)."]}}